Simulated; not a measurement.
{"material": "amorphous As₂₇Se₄₃S₃₀", "nominal_atomic_percent": {"As": 27.0, "S": 30.0, "Se": 43.0}, "how_its_cells_were_made": "A learned potential (a NEP) cooled 6 melts of about 100 atoms (starting temperature 1200 K) at 0.7 K/ps, under 0.3 GPa, and another, PET-MAD, annealed them. VASP, in r²SCAN+rVV10 without spin, then relaxed each glass's atoms and volume at 0 K. The melts were cooled under a load, which was chosen to bring six trial glasses near their measured densities. So fast a quench leaves more disorder than a real glass has, and the composition may really crystallise or unmix.", "cell": "Number 3 of 6. One cell's values scatter about the glass's.", "atoms_in_the_cell": {"As": 26, "S": 29, "Se": 42}, "structure": {"method": "A learned potential's quench, last relaxed in r²SCAN+rVV10 by our DFT code.", "cubic_cell_side_angstrom": 14.059, "positions_angstrom": {"As": [[10.0, 3.63, 6.63], [11.76, 6.05, 10.24], [6.36, 7.86, 6.02], [10.33, 2.11, 1.72], [12.49, 11.59, 5.78], [4.16, 9.97, 11.18], [7.96, 11.89, 6.66], [2.43, 6.63, 5.7], [4.67, 4.49, 12.05], [7.21, 11.48, 11.96], [13.67, 12.22, 8.94], [13.03, 3.96, 5.6], [1.28, 1.77, 6.22], [10.23, 10.9, 0.62], [3.45, 11.48, 13.94], [7.38, 4.44, 9.33], [10.34, 8.39, 11.87], [3.77, 8.97, 7.94], [12.76, 12.87, 0.04], [8.53, 9.72, 3.98], [2.81, 6.33, 10.38], [8.88, 10.2, 9.58], [4.4, 0.59, 3.04], [2.61, 1.95, 9.81], [13.59, 8.09, 3.84], [7.9, 3.96, 13.59]], "S": [[0.2, 7.1, 5.78], [13.67, 1.1, 10.97], [12.91, 6.13, 2.94], [7.46, 9.33, 11.19], [10.54, 13.13, 0.1], [7.14, 10.44, 8.16], [2.85, 7.4, 12.38], [0.51, 10.62, 6.13], [12.43, 10.58, 0.16], [1.77, 12.14, 5.78], [0.2, 3.32, 7.46], [5.01, 9.94, 13.29], [3.21, 8.77, 5.76], [8.77, 3.94, 4.74], [9.38, 7.08, 13.48], [11.29, 4.28, 11.63], [3.22, 2.53, 3.35], [10.62, 2.98, 10.2], [9.69, 7.08, 10.13], [12.46, 7.49, 11.83], [4.22, 6.21, 13.47], [11.45, 2.29, 5.51], [7.4, 12.65, 1.16], [11.55, 5.34, 6.6], [12.55, 13.24, 7.29], [6.42, 1.53, 2.59], [12.55, 10.19, 9.07], [0.38, 11.52, 2.71], [8.92, 12.24, 10.6]], "Se": [[2.61, 6.34, 3.32], [4.43, 13.61, 13.26], [4.96, 1.57, 10.25], [12.64, 6.78, 0.86], [1.64, 8.36, 2.71], [11.34, 10.01, 7.22], [10.26, 4.53, 1.7], [2.28, 12.11, 3.53], [6.02, 11.13, 2.04], [3.18, 3.12, 5.47], [6.7, 4.08, 5.57], [13.12, 13.29, 2.45], [10.52, 7.94, 1.09], [12.26, 2.04, 0.22], [8.45, 2.58, 10.46], [5.4, 7.16, 8.12], [0.73, 5.07, 10.74], [5.66, 12.16, 5.79], [1.7, 0.5, 11.54], [5.36, 0.37, 6.32], [0.88, 4.66, 0.6], [5.63, 3.18, 13.82], [5.82, 5.98, 4.57], [1.41, 3.73, 12.51], [2.1, 10.87, 11.99], [2.23, 0.43, 7.97], [0.13, 2.61, 1.47], [8.65, 7.36, 6.58], [7.78, 13.89, 2.97], [7.95, 4.78, 1.79], [8.9, 1.75, 13.89], [6.54, 5.75, 11.17], [10.32, 11.07, 3.09], [12.49, 13.31, 10.77], [5.28, 12.14, 10.66], [8.25, 13.86, 8.03], [1.77, 8.04, 9.07], [5.49, 3.16, 8.55], [7.62, 1.02, 6.1], [3.16, 0.66, 0.9], [7.22, 9.12, 2.05], [9.44, 7.51, 4.36]]}}, "density": {"method": "The volume that VASP's r²SCAN+rVV10 gave after the learned potential's quench.", "known_error": "It was about 4% under the measured density in 32 chalcogenide glasses and films.", "g_per_cm3": 3.7}, "thermal_conductivity": {"method": "Calculated by the harmonic theory of Allen and Feldman, in r²SCAN+rVV10 without spin, by our plane-wave PAW DFT code. That relaxed the cell's atoms again at its volume, to 0.003 eV/Å, and found its force constants by perturbation theory, at 300 eV and Γ. They were interpolated to 4×4×4 wavevectors, with the long-ranged forces of the Born charges. A mode's diffusivity sums its couplings to the others by the heat flux, and we gave that sum's delta function a Gaussian's standard deviation of 0.47 meV, which is four spacings of the lower half of the modes. The modes have Bose–Einstein statistics, and the structure is frozen at every temperature. Anharmonicity, the long free paths of sound waves, any electrons' heat and a film's interfaces are left out.", "known_error": "It usually reads low, and it failed its check on changes. For about 35 chalcogenide glasses and films at room temperature, it gave a median of about 0.75 of the measured value, and 0.6 to 1.15 for eight in ten. Most bulk selenides read about 0.7, as did Ge₂Sb₂Te₅, the best-measured film, while one laboratory's films and two Te-rich glasses mostly read high. It followed the changes among bulk Ge–Ga–Se glasses, but among like tellurides it did worse than assuming none. Other temperatures are unchecked, and many such glasses soften or crystallise below 600 K.", "cautions": ["Some of these results are doubtful; see the notes after them."], "at_300_k_w_per_m_k": 0.133, "along_x_y_and_z_at_300_k_w_per_m_k": [0.145, 0.118, 0.135], "by_temperature_w_per_m_k": {"100 K": 0.121, "150 K": 0.128, "200 K": 0.13, "250 K": 0.132, "300 K": 0.133, "400 K": 0.134, "500 K": 0.134, "600 K": 0.134}, "notes_on_the_results": {"cautions": ["In this cell, some interpolated modes away from Γ are imaginary, and are left out."]}}, "dielectric_response": {"method": "Perturbation theory in r²SCAN+rVV10 by our DFT code, on one shifted k-point, with the ions' part from the harmonic modes at Γ. One soft mode can dominate that part in a cell.", "known_error": "These weren't checked against measurements, and defect levels in a quenched cell's gap can inflate them. In 99 chalcogenide cells the electronic constant was a median 6% above that of a method in VASP, and the static one 9%.", "electronic_dielectric_constant": 6.65, "static_dielectric_constant": 8.84, "mean_born_charges_e": {"As": 1.73, "S": -0.9, "Se": -0.45}}, "run_times": ["r²SCAN+rVV10 relaxation, perturbation theory with a field and Allen–Feldman sums in our DFT code (97 atoms): 866 s on 16 vCPUs (AMD EPYC)."]}